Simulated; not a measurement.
{"material": "amorphous B₅₇C₂₂H₂₁ at 1.436 g/cm³", "family": "covalent amorphous films", "design": {"base": "B", "second": "H", "second_percent": 21, "third": "C", "third_percent": 22, "fourth": null, "fourth_percent": 0, "packing": 60}, "nominal_atomic_percent": {"B": 57.0, "C": 22.0, "H": 21.0}, "method": "One cell of this glass, which learned potentials quenched from the melt and DFT then relaxed. One cell's values scatter about the glass's. Springs hindered gas molecules from forming while it was hot, and where there is Si they also hinder any O from bonding to C or H. The density is an input. So fast a quench leaves far more dangling bonds than a real film has, and the composition may really crystallise or unmix. VASP then calculated the cells in r²SCAN+rVV10 at one k-point, without spin. A cell counts as relaxed if no force is over 0.15 eV/Å. A learned potential proposes how the ions follow a strain or a field, and directions in which it slides are pinned. That can leave one cell's modulus a fifth too high. The moduli are Voigt's averages, an upper bound. Neighbours are counted within 0.4 Å of the sum of their covalent radii but not across four-membered rings, and their means are over the atoms other than hydrogen. The mean bond length averages each kind of bond's median, and leaves out bonds to hydrogen. The formation energy is from the elements' crystals and molecules, whose runs had their own cutoff and k-meshes, with no correction. The electrons' responses are plain r²SCAN's. The spectrum is of independent electrons on a finer mesh, with the empty bands raised by HSE06's shift. The index is at 633 nm, from ε∞ in a finite field, with that spectrum's dispersion. A defect's absorption can pull a cell's index below √ε∞.", "check_against_measurements": {"summary": "Against measurements on deposited films, at their measured densities, this method's mean error, and its root-mean-square error in a change, were: Young's modulus 15% high and 31% (9 cases, and 4 with no value); index 31% high and 76% (10 cases, and 7 with no value); dielectric constant κ 4% low and 23% (13 cases, and 1 with no value). Over amorphous materials of all sorts, they were 1% high and 2% for 50 bond lengths, and 1% high and 13% for 53 coordination numbers. The index did no better than predicting no change. No formation energy or thermal conductivity was compared.", "properties": {"Young's modulus": {"bar": "missed, with an error in a change of 31%, against a bar of 22% and 143% for predicting no change", "least_change_taken_as_resolved": "37%"}, "dielectric constant κ": {"bar": "missed, with an error in a change of 23%, against a bar of 15% and 40% for predicting no change", "least_change_taken_as_resolved": "27%"}, "mean bond length": {"bar": "missed, with an error in a change of 2.7% among films, against a bar of 2% and 22% for predicting no change", "least_change_taken_as_resolved": "4%"}, "mean coordination number": {"bar": "missed, with an error in a change of 13% (15% among films), against a bar of 10% and 69% for predicting no change", "least_change_taken_as_resolved": "17%"}}, "failed": {"refractive index": "an error in a change of 76%, against a bar of 3.5% and 18% for predicting no change"}}, "atoms_in_the_cell": {"B": 66, "C": 26, "H": 24}, "density_g_per_cm3": 1.436, "youngs_modulus_gpa": 102.629, "mean_coordination": 4.63, "mean_bond_length_angstrom": 1.707, "formation_energy_ev_per_atom": 0.174, "pressure_gpa": -1.901, "bulk_modulus_gpa": 58.541, "shear_modulus_gpa": 42.486, "hse06_gap_between_levels_at_gamma_ev": 0.25, "failures": ["It gave no response to a field. Its gap in r²SCAN is under 0.25 eV, which is too narrow for a finite field."], "structure_from_the_learned_potential": {"cubic_cell_side_angstrom": 10.668, "positions_angstrom": {"B": [[6.285, 9.526, 8.484], [1.379, 2.232, 1.06], [2.072, 2.678, 6.467], [6.765, 8.228, 2.033], [6.683, 2.914, 3.02], [6.513, 0.148, 9.688], [5.06, 2.05, 0.316], [2.38, 0.355, 5.064], [2.659, 2.436, 9.383], [9.227, 3.701, 8.724], [4.863, 0.161, 4.108], [6.578, 1.869, 9.314], [6.485, 4.364, 5.659], [0.146, 3.338, 8.425], [9.82, 1.144, 0.902], [4.427, 7.885, 2.534], [1.235, 4.042, 7.303], [4.747, 4.223, 5.757], [8.099, 0.94, 9.745], [6.196, 9.522, 6.412], [0.28, 2.609, 6.815], [6.463, 0.174, 5.326], [5.864, 4.347, 9.624], [6.033, 8.602, 4.217], [5.544, 1.016, 1.7], [4.079, 8.891, 4.911], [10.059, 3.737, 0.399], [7.12, 5.96, 5.834], [1.69, 0.983, 8.796], [5.553, 5.679, 5.026], [1.634, 3.889, 9.079], [4.85, 0.219, 6.278], [7.628, 1.251, 5.949], [5.589, 6.885, 8.304], [7.347, 1.441, 2.094], [5.475, 6.951, 6.367], [7.791, 2.655, 10.593], [10.642, 1.599, 8.279], [8.123, 7.985, 7.689], [6.79, 10.49, 2.505], [5.081, 2.435, 3.799], [4.04, 5.793, 5.944], [9.286, 2.894, 6.192], [4.064, 6.362, 7.598], [8.383, 0.222, 7.396], [5.411, 0.704, 8.635], [3.978, 4.615, 7.296], [6.23, 2.673, 1.415], [5.114, 8.7, 0.024], [6.573, 5.371, 8.541], [1.305, 1.137, 7.037], [5.888, 2.252, 7.725], [8.309, 2.431, 3.481], [7.384, 4.727, 7.122], [0.879, 2.339, 9.649], [7.55, 10.465, 0.283], [5.702, 3.974, 7.356], [3.008, 1.753, 7.773], [4.862, 5.226, 8.653], [2.819, 3.504, 7.846], [5.785, 10.251, 0.591], [7.8, 2.071, 7.675], [3.135, 1.629, 2.744], [7.9, 10.092, 5.983], [7.108, 6.598, 7.446], [7.165, 3.242, 4.6]], "C": [[4.562, 1.172, 7.51], [4.606, 1.203, 2.96], [3.48, 8.3, 3.637], [8.293, 1.276, 0.697], [2.734, 2.102, 1.355], [8.775, 3.823, 10.234], [4.168, 3.065, 4.884], [6.259, 10.098, 3.894], [7.47, 9.434, 7.447], [2.868, 2.572, 5.074], [3.801, 10.41, 5.238], [7.235, 9.431, 1.371], [6.221, 3.047, 10.451], [9.106, 0.968, 8.478], [2.246, 1.634, 4.067], [3.566, 2.454, 0.119], [9.574, 7.894, 8.221], [1.187, 10.594, 5.982], [8.447, 3.554, 7.403], [8.385, 2.316, 5.052], [0.065, 2.327, 0.495], [4.188, 7.81, 0.959], [5.749, 6.033, 3.441], [5.958, 7.531, 3.059], [5.448, 8.36, 5.662], [5.43, 8.344, 9.118]], "H": [[6.606, 5.456, 3.091], [10.26, 0.133, 1.358], [4.208, 6.758, 0.64], [1.189, 1.901, 3.97], [0.21, 10.622, 5.496], [3.17, 8.162, 0.732], [3.713, 3.548, 0.176], [8.284, 4.793, 10.328], [7.921, 6.436, 5.083], [2.455, 8.564, 3.377], [9.22, 2.927, 2.874], [10.171, 8.797, 8.083], [3.112, 6.196, 5.312], [10.543, 4.683, 0.93], [9.472, 7.737, 9.307], [1.067, 5.111, 6.797], [4.387, 8.612, 8.833], [3.126, 7.043, 7.884], [4.888, 5.638, 2.886], [8.642, 9.483, 5.276], [1.834, 10.59, 9.325], [1.725, 4.839, 9.802], [1.35, 9.621, 6.445], [10.108, 7.021, 7.842]]}}, "structure_relaxed_by_dft": {"cubic_cell_side_angstrom": 10.668, "positions_angstrom": {"B": [[6.386, 9.428, 8.551], [1.311, 2.297, 1.167], [2.145, 2.753, 6.508], [6.769, 8.238, 2.007], [6.676, 2.91, 3.016], [6.567, 0.127, 9.65], [4.996, 2.105, 0.404], [2.396, 0.332, 5.085], [2.655, 2.456, 9.473], [9.246, 3.817, 8.788], [4.894, 0.064, 4.064], [6.609, 1.862, 9.254], [6.505, 4.321, 5.652], [0.151, 3.449, 8.495], [9.87, 1.228, 0.82], [4.403, 7.895, 2.495], [1.304, 4.135, 7.399], [4.757, 4.193, 5.614], [8.13, 0.996, 9.695], [6.274, 9.394, 6.323], [0.33, 2.728, 6.859], [6.497, 0.133, 5.384], [5.732, 4.245, 9.573], [6.047, 8.557, 4.179], [5.528, 0.986, 1.682], [4.093, 8.89, 4.868], [9.992, 3.894, 0.439], [7.038, 5.959, 5.87], [1.68, 1.054, 8.868], [5.572, 5.645, 4.945], [1.659, 3.954, 9.168], [4.827, 0.261, 6.209], [7.626, 1.268, 5.99], [5.432, 6.941, 8.326], [7.373, 1.443, 2.106], [5.434, 6.885, 6.301], [7.741, 2.72, 10.647], [0.038, 1.695, 8.327], [8.067, 7.815, 7.708], [6.913, 10.5, 2.58], [5.089, 2.392, 3.76], [4.029, 5.775, 5.831], [9.353, 2.959, 6.19], [4.055, 6.324, 7.542], [8.53, 0.458, 7.326], [5.468, 0.762, 8.589], [4.005, 4.594, 7.068], [6.235, 2.617, 1.44], [5.056, 8.761, 0.006], [6.464, 5.237, 8.541], [1.356, 1.224, 7.105], [5.956, 2.217, 7.691], [8.309, 2.454, 3.487], [7.33, 4.718, 7.129], [0.889, 2.438, 9.707], [7.549, 10.533, 0.324], [5.676, 3.854, 7.254], [3.017, 1.761, 7.832], [4.493, 4.695, 8.561], [2.895, 3.55, 8.007], [5.756, 10.281, 0.548], [7.862, 2.137, 7.729], [3.118, 1.53, 2.777], [7.952, 10.102, 6.131], [6.989, 6.495, 7.544], [7.151, 3.218, 4.572]], "C": [[4.528, 1.091, 7.502], [4.605, 1.131, 2.967], [3.483, 8.3, 3.611], [8.32, 1.298, 0.664], [2.662, 2.014, 1.428], [8.68, 3.925, 10.3], [4.174, 3.037, 4.808], [6.307, 10.059, 3.909], [7.411, 9.222, 7.433], [2.882, 2.581, 5.078], [3.793, 10.38, 5.228], [7.23, 9.461, 1.368], [6.147, 2.979, 10.425], [9.178, 1.045, 8.509], [2.242, 1.61, 4.107], [3.509, 2.428, 0.211], [9.58, 7.717, 8.064], [1.237, 10.659, 6.063], [8.465, 3.622, 7.45], [8.418, 2.337, 5.085], [0.036, 2.493, 0.525], [4.128, 7.881, 0.937], [5.812, 5.985, 3.375], [5.97, 7.487, 2.99], [5.458, 8.292, 5.612], [5.404, 8.334, 9.14]], "H": [[6.729, 5.467, 3.078], [10.371, 0.183, 1.132], [4.129, 6.832, 0.59], [1.172, 1.853, 4.018], [0.25, 0.039, 5.59], [3.105, 8.251, 0.746], [3.678, 3.526, 0.334], [8.102, 4.858, 10.37], [7.896, 6.486, 5.219], [2.467, 8.601, 3.334], [9.226, 2.993, 2.918], [10.186, 8.559, 7.712], [3.054, 6.106, 5.239], [10.49, 4.866, 0.924], [9.635, 7.734, 9.167], [1.205, 5.218, 6.915], [4.407, 8.775, 8.855], [3.015, 6.877, 7.761], [5.018, 5.536, 2.762], [8.738, 9.559, 5.414], [1.798, 10.65, 9.385], [1.783, 4.895, 9.892], [1.362, 9.695, 6.568], [10.048, 6.776, 7.756]]}}, "run_times": ["melt and quenches on learned NEPs in LAMMPS, and an anneal on PET-MAD-S 1.6, 6 runs (115 to 118 atoms): 3,182 to 7,133 s each on 4 vCPUs (AMD EPYC, Intel Xeon).", "r²SCAN+rVV10 relaxation in VASP, 6 runs (115 to 118 atoms): 989 to 2,804 s each on 16 vCPUs (AMD EPYC, Intel Xeon).", "r²SCAN response to a field in VASP, 3 runs (115 to 118 atoms): 1,107 to 1,771 s each on 16 vCPUs (AMD EPYC, Intel Xeon).", "r²SCAN response to a field in VASP (again, by damped steps, as the Born charges had missed their sum rule), with no result: 8,828 s on 16 vCPUs (AMD EPYC).", "r²SCAN+rVV10 force constants in VASP, 3 runs (115 to 118 atoms): 470 to 1,118 s each on 16 vCPUs (AMD EPYC, Intel Xeon).", "r²SCAN+rVV10 elastic constants in VASP, 6 runs (115 to 118 atoms): 1,129 to 2,605 s each on 16 vCPUs (AMD EPYC, Intel Xeon).", "HSE06 levels in VASP, 4 runs (115 to 118 atoms): 66 to 97 s each on 16 vCPUs (AMD EPYC, Intel Xeon).", "r²SCAN optical spectrum in VASP, 4 runs (115 to 118 atoms): 299 to 570 s each on 16 vCPUs (AMD EPYC).", "r²SCAN response to a field in VASP (again, by damped steps, as the Born charges had missed their sum rule), 2 runs (115 to 118 atoms): 3,494 to 8,512 s each on 16 vCPUs (AMD EPYC, Intel Xeon).", "r²SCAN response to a field in VASP, with no result: 55 s on 16 vCPUs (Intel Xeon)."]}